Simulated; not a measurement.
{"formula": "MgCdO2", "space_group": "Cm", "property": "point defect", "of": {"defect": "Cd on Mg's site", "site": ["Mg", "2a", 0.2581, 0, 0.7583]}, "method": {"name": "HSE06 supercell at one k-point, with the atoms held where r²SCAN left them after a search in PBEsol, and corrected for its size", "program": "VASP 6.6.1, with our DFT code for the band gap and the permittivities, and pydefect 0.10.1 for the correction"}, "notes": ["An electron that might trap itself beside it wasn't sought. Only the nearest neighbours are listed, so longer bonds may be left out.", "The remaining notes are on the crystal's structure and ground state.", "The gap of an oxide of Zn, Cd, In or tetravalent Sn in r²SCAN is often half the real one."], "caution": "Some of these results are doubtful; see the notes after them.", "values": {"host_band_gap_eV": 2.42, "stable_charges": [0], "further_charges_may_be_stable": true, "transition_levels": []}, "structure": {"cell": {"a": 11.229, "b": 3.363, "c": 5.952, "beta": 99.67}, "sites": [["Mg", "2a", 0, 0, 0], ["Mg", "2a", 0.2581, 0, 0.7583], ["Cd", "2a", 0.5074, 0, 0.5137], ["Cd", "2a", 0.7488, 0, 0.2342], ["O", "2a", 0.0811, 0, 0.7308], ["O", "2a", 0.3088, 0, 0.4593], ["O", "2a", 0.549, 0, 0.1668], ["O", "2a", 0.8222, 0, 0.9148]], "relaxed_in": "r²SCAN", "starting_structure": "a calculated one from the Alexandria database"}, "ground_state": {"method": "r²SCAN", "program": "our DFT code", "energy_above_hull_meV_per_atom": 121, "magnetic_order": "none"}, "notes_on_the_results": {"notes": ["Charges from +2 to −2 were calculated, in a supercell of 72 atoms whose images lie 10.1 Å apart. There, at one mean-value k-point, away from Γ, VASP relaxed 18 defect structures with PBEsol, and then, with r²SCAN, the best at each charge that the defect held. A relaxation stops, often at its first step in the second functional, once it is predicted to gain under 4 meV more in the first or 8 meV in the second, and that gain is counted. One that runs out of steps may have up to 50 meV left. The size correction (after Kumagai and Oba) uses a static permittivity of 7.3 to 8.1 by axis. Of two sites it is on the one that is lowest at a charge of 0, by 0.01 eV in PBEsol. Its other charges were started only there, and on another site its levels may differ.", "VASP then ran HSE06 on two of the defect's structures and on the perfect cell, with the atoms held. Those are the states that were stable in r²SCAN or might become so, and the hybrid hasn't tested any other charge. The valence-band top is the perfect cell's highest level, moved by r²SCAN's step from its k-point to the true top, and the gap of 2.4 eV is HSE06's by our DFT code.", "The study in r²SCAN has these doubts. A hole traps itself beside it by 0.13 eV, and in the perfect crystal by perhaps 0.16 eV, so the defect hardly binds it, and the energy and levels at a charge of +1 aren't counted. The hybrid ran only on its structures, so a level beside a charge of +1 isn't settled here either.", "The defect is neutral at every Fermi level, with no level found in the gap. No positive state was found to be stable in the gap (though the crossing (+1/0) lies only 0.14 eV inside the valence band). No negative state was found to be stable in the gap.", "Counting from the valence-band top, the study from r²SCAN's energies, in the same gap, has (+1/0) at 0.13 eV. That study's energy at a charge of +1 isn't plain r²SCAN's, whose self-interaction tends to spread a carrier. The trapped hole's energy is taken from its orbital, as calculated in the same structure without that carrier. Not all of that study's levels are settled.", "At a charge of 0, it has 4 O at 2.17 Å, where Mg had 4 O at 1.96 to 2.00 Å.", "HSE06 often makes so wide a gap too narrow, by a few tenths of an eV or, in the widest, by over 2 eV, so levels may lie further from one edge or both than is given, and one just inside the true gap may be missed.", "The remaining notes are on the crystal's structure and ground state.", "Another structure of this formula, one from OQMD in space group R-3m, lies 62 meV per atom below the crystal."], "on_the_method": {"known_error": "This sort of defect wasn't checked systematically, but donors' levels deeper than 0.1 eV were 0.3 eV from measured ones on average, and anion vacancies' 0.5 eV."}}, "run_times": {"this_property": ["Our DFT code, r²SCAN single point (8 atoms, 80 k-points): 5 s on 4 vCPUs (AMD EPYC).", "Our DFT code, HSE06 single point (8 atoms, 128 k-points): 41 s on 16 vCPUs (AMD EPYC).", "Our DFT code, r²SCAN single point with band energies (8 atoms, 225 k-points, bands at 4 k-points): 7 s on 4 vCPUs (AMD EPYC).", "Our DFT code, r²SCAN DFPT Γ-point phonons, permittivity and Born charges with their ground state (8 atoms, 216 k-points, further k-points of its own for the field's response): 83 s on 16 vCPUs (AMD EPYC).", "pydefect, finite-size charge corrections, 18 runs: 2 to 3 s each on 4 vCPUs, summing to 45 s.", "Its runs, timed or not, include those on the perfect crystal, and the semilocal search for the defect's structures."]}}